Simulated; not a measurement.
{"formula": "BaAgP3O9", "space_group": "P2_12_12_1", "property": "point defect", "of": {"defect": "Ag on Ba's site"}, "method": {"name": "r²SCAN supercell at one k-point, searched from several starting structures in PBEsol, corrected for its size, and set against HSE06's band edges", "program": "VASP 6.6.1, with our DFT code for the band edges and the permittivity, and pydefect 0.10.1 for the correction", "known_error": "This sort of defect wasn't checked systematically, but donors' levels deeper than 0.1 eV were 0.4 eV from measured ones on average, and anion vacancies' 0.6 eV; formation energies were 0.5 eV off for Schottky and Frenkel pairs, nearly all in halides, and a like calculation of neutral oxygen vacancies was 0.8 eV off."}, "notes": ["Charges from +1 to −3 were calculated, in a supercell of 112 atoms whose images lie 11.8 Å apart. There, at one mean-value k-point, away from Γ, VASP relaxed 19 defect structures with PBEsol, and then, with r²SCAN, the best at each charge that the defect held. A relaxation stops, often at its first step in the second functional, once it is predicted to gain under 4 meV more in the first or 8 meV in the second, and that gain is counted. One that runs out of steps may have up to 50 meV left. The size correction (after Kumagai and Oba) uses a static permittivity of 6.3 to 7.2 by axis.", "Only the nearest neighbours are listed, so longer bonds may be left out.", "The remaining notes are on the crystal's structure and ground state.", "r²SCAN puts Cu's and Ag's filled d levels too high, so such a compound's gap is typically 0.8 to 1.5 eV too narrow, and can close."], "caution": "Some of these results are doubtful; see the notes after them.", "values": {"stable_charges": null, "transition_levels": null, "formation_energy_with_fermi_level_at_valence_band_top_eV": null, "formation_energy_with_fermi_level_in_mid_gap_eV": null}, "structure": {"cell": {"a": 5.91, "b": 11.113, "c": 12.358}, "sites": [["Ag", "4a", 0.1029, 0.0166, 0.3665], ["Ba", "4a", 0.0958, 0.3904, 0.4187], ["P", "4a", 0.0896, 0.2956, 0.6854], ["P", "4a", 0.1055, 0.6537, 0.6432], ["P", "4a", 0.1113, 0.9138, 0.6317], ["O", "4a", -0.0075, 0.0627, 0.9308], ["O", "4a", 0.0139, 1.001, 0.5526], ["O", "4a", 0.0837, 0.1797, 0.763], ["O", "4a", 0.0766, 0.4021, 0.7732], ["O", "4a", 0.1062, 0.7815, 0.5806], ["O", "4a", 0.1154, 0.7979, 0.886], ["O", "4a", 0.1633, 0.0587, 0.1796], ["O", "4a", 0.1733, 0.3673, 0.1978], ["O", "4a", 0.1886, 0.6994, 0.1287]], "relaxed_in": "r²SCAN", "starting_structure": "a measured one from the Crystallography Open Database"}, "ground_state": {"method": "r²SCAN", "program": "our DFT code", "energy_above_hull_meV_per_atom": 0, "magnetic_order": "none"}, "notes_on_the_results": {"notes": ["The band edges are HSE06's, by our DFT code, 5.1 eV apart. Aligned by the mean electrostatic potential, HSE06's valence-band top lies 1.03 eV below r²SCAN's, and its conduction-band bottom 0.46 eV above r²SCAN's, whose gap is 3.65 eV with the supercell's settings. Unless it is said below, a deep level stays put while those edges move, so its depth changes by that edge's shift.", "The defect's levels aren't settled, since at a charge of +1 and 0 a run didn't finish or didn't settle.", "The study goes on without counting those runs of the defect, so none of the numbers below is settled. That leaves no calculated state at a charge of +1, though one there may be stable. It may lie far lower, so any formation energy below may be far too high, and any charge beyond those that were calculated is a guess. As the Fermi level rises through the gap, the defect's charge goes from 0 to −1. (0/−1) lies 1.93 eV above the valence-band top and 3.19 eV below the conduction-band bottom: its hole traps itself on a single Ag (one with 3 O neighbours). That comes from the closed shell's own orbital, counted from the band edge, which avoids the self-interaction that spreads such a carrier. This level moves with that edge, so HSE06's shift is no part of its depth.", "At a charge of −1, it has 5 O at 2.45 to 2.75 Å, where Ba had 8 O at 2.71 to 3.06 Å (of which 3 O are now 3.04 to 3.31 Å away), and lies 0.3 Å off the site. At a charge of 0 the defect has the trapped hole. 79% of its orbital is on one Ag. The Ag's 3 bonds to O, of 2.38 Å, shorten by between 0.15 and 0.24 Å.", "Formation energy, not settled: −0.83 eV with the Fermi level in mid-gap (−0.20 eV at the valence-band top and −3.40 eV at the conduction-band bottom), under the conditions of growth that favour the defect most, with chemical potentials, counted from the elements at 0 K, of −0.47 eV for Ag and −8.50 eV for Ba, in equilibrium with O₂ gas at 1000 K and 1 bar, solid AgPO₃ from the Materials Project and solid Ba₂P₆O₁₇ from the Materials Project. Under the conditions that favour it least, it costs 0.49 eV more. Where the energy is below zero, the defect would form until it had moved the Fermi level.", "At a charge of 0 the defect can capture an electron from the conduction-band bottom, which frees 3.19 eV. Its luminescence isn't settled, since its levels aren't, so these numbers are only for information. The atoms then move, by 7.4 amu^½ Å in mass-weighted distance, and give 1.28 eV to phonons, so the emission peaks at 1.91 eV. Of that relaxation, 0.36 eV is the correction for the cell's size, mostly for the ions' polarisation beyond it. The motion and its forces are only those within the cell. By the forces that set off that motion, the phonons' mean energy is 69 meV, and so the Huang–Rhys factor is 19. That makes the band 0.70 eV wide at half its height in the cold, and 0.75 eV at 300 K. The two states' parabolas cross 0.71 eV up, which is the classical barrier to capture without light. Any error in HSE06's gap passes into these energies.", "At a charge of +1 and 0 at least one starting structure didn't settle, or rearranged the whole cell, and is left out. Where Ag has a partly filled d or f shell, its levels are less sure, since r²SCAN misplaces such a shell."]}, "run_times": {"this_property": ["Our DFT code, r²SCAN single point (56 atoms, 12 k-points): 60 s on 4 vCPUs (AMD EPYC).", "Our DFT code, HSE06 single point with band energies (56 atoms, 8 k-points, bands at 1 k-point): 4.8 min on 32 vCPUs (AMD EPYC).", "Our DFT code, r²SCAN single point with band energies (56 atoms, 45 k-points, bands at 4 k-points): 41 s on 16 vCPUs (AMD EPYC).", "Our DFT code, r²SCAN DFPT Γ-point phonons, permittivity and Born charges with their ground state (56 atoms, 12 k-points, further k-points of its own for the field's response): 6.8 min on 16 vCPUs (AMD EPYC).", "pydefect, finite-size charge corrections, 32 runs: 2 to 4 s each on 4 vCPUs (AMD EPYC), summing to 83 s.", "Its runs, timed or not, include those on the perfect crystal, and any on an element, but not those behind its hull of competing phases."]}}